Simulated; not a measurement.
{"material": "amorphous Ge₄₅S₅₅", "nominal_atomic_percent": {"Ge": 45.0, "S": 55.0}, "how_its_cells_were_made": "A learned potential (a NEP) cooled 6 melts of about 100 atoms (starting temperature 1200 K) at 0.7 K/ps, under 0.3 GPa, and another, PET-MAD, annealed them. VASP, in r²SCAN+rVV10 without spin, then relaxed each glass's atoms and volume at 0 K. The melts were cooled under a load, which was chosen to bring six trial glasses near their measured densities. So fast a quench leaves more disorder than a real glass has, and the composition may really crystallise or unmix.", "cell": "Number 2 of 6. One cell's values scatter about the glass's.", "atoms_in_the_cell": {"Ge": 45, "S": 55}, "structure": {"method": "A learned potential's quench, last relaxed in r²SCAN+rVV10 by our DFT code.", "cubic_cell_side_angstrom": 13.364, "positions_angstrom": {"Ge": [[3.17, 3.97, 3.93], [12.02, 7.92, 11.71], [1.95, 2.61, 10.32], [12.07, 1.51, 8.25], [3.49, 3.2, 0.41], [9.49, 11.18, 1.51], [2.1, 10.88, 3.0], [5.28, 9.39, 3.12], [6.86, 1.98, 6.86], [0.21, 3.72, 13.3], [8.26, 6.12, 1.51], [9.82, 0.59, 5.47], [1.07, 6.15, 0.04], [4.29, 4.91, 10.55], [10.68, 8.76, 8.52], [12.32, 10.25, 1.11], [9.56, 10.12, 5.18], [10.43, 4.6, 6.44], [12.68, 0.31, 12.03], [8.2, 4.65, 8.82], [11.95, 2.14, 3.18], [5.58, 6.38, 3.76], [12.37, 11.34, 7.23], [8.11, 4.19, 12.25], [5.77, 9.82, 8.47], [7.58, 11.09, 11.87], [6.75, 10.93, 1.7], [10.5, 5.35, 0.61], [12.29, 12.81, 3.11], [12.04, 7.59, 5.13], [2.78, 8.7, 10.45], [2.68, 11.35, 7.97], [8.64, 7.76, 4.32], [4.93, 12.56, 1.21], [1.22, 12.85, 9.4], [9.0, 8.16, 10.52], [5.39, 7.24, 8.23], [0.73, 6.23, 8.69], [4.71, 13.31, 12.12], [1.97, 8.84, 0.24], [1.05, 9.25, 6.84], [4.37, 0.77, 4.85], [4.47, 12.84, 7.02], [9.32, 0.9, 12.69], [12.86, 4.2, 4.26]], "S": [[11.44, 5.92, 3.72], [4.64, 7.44, 2.06], [1.58, 2.18, 0.89], [6.1, 9.94, 13.04], [10.35, 4.31, 8.77], [4.89, 2.26, 12.39], [3.02, 11.12, 0.98], [7.13, 13.25, 11.69], [0.05, 9.74, 12.4], [10.02, 10.73, 7.39], [11.73, 9.7, 4.4], [7.04, 4.21, 6.97], [7.73, 10.15, 9.79], [10.54, 7.23, 6.79], [2.46, 4.62, 9.02], [8.55, 8.25, 2.01], [2.69, 2.27, 5.26], [8.9, 12.17, 4.45], [5.27, 1.23, 8.23], [1.0, 12.35, 4.2], [11.95, 0.31, 6.09], [1.15, 1.52, 8.3], [0.72, 7.2, 5.71], [11.55, 3.24, 1.03], [3.63, 10.18, 4.47], [8.17, 2.67, 0.42], [12.3, 12.57, 9.37], [9.34, 0.1, 1.46], [6.4, 1.72, 4.7], [9.66, 10.78, 12.49], [11.92, 7.06, 0.63], [4.12, 10.73, 9.78], [0.86, 9.1, 2.36], [9.84, 2.37, 4.12], [7.26, 3.39, 10.37], [4.63, 3.72, 2.27], [6.31, 8.24, 4.9], [1.56, 13.1, 11.58], [12.85, 9.19, 8.83], [0.45, 6.52, 11.16], [6.95, 5.93, 13.08], [8.81, 1.01, 7.42], [1.34, 5.02, 3.23], [7.76, 6.88, 8.83], [13.07, 2.91, 11.22], [3.24, 5.19, 12.73], [10.16, 5.01, 11.8], [4.29, 5.41, 5.25], [7.45, 5.14, 3.37], [6.14, 11.3, 6.81], [4.73, 7.32, 10.55], [12.73, 4.04, 6.49], [2.49, 7.9, 8.21], [3.78, 0.4, 2.73], [13.13, 12.47, 0.96]]}}, "density": {"method": "The volume that VASP's r²SCAN+rVV10 gave after the learned potential's quench.", "known_error": "It was about 4% under the measured density in 32 chalcogenide glasses and films.", "g_per_cm3": 3.5}, "thermal_conductivity": {"method": "Calculated by the harmonic theory of Allen and Feldman, in r²SCAN+rVV10 without spin, by our plane-wave PAW DFT code. That relaxed the cell's atoms again at its volume, to 0.003 eV/Å, and found its force constants by perturbation theory, at 300 eV and Γ. They were interpolated to 4×4×4 wavevectors, with the long-ranged forces of the Born charges. A mode's diffusivity sums its couplings to the others by the heat flux, and we gave that sum's delta function a Gaussian's standard deviation of 0.56 meV, which is four spacings of the lower half of the modes. The modes have Bose–Einstein statistics, and the structure is frozen at every temperature. Anharmonicity, the long free paths of sound waves, any electrons' heat and a film's interfaces are left out.", "known_error": "It usually reads low, and it failed its check on changes. For about 35 chalcogenide glasses and films at room temperature, it gave a median of about 0.75 of the measured value, and 0.6 to 1.15 for eight in ten. Most bulk selenides read about 0.7, as did Ge₂Sb₂Te₅, the best-measured film, while one laboratory's films and two Te-rich glasses mostly read high. It followed the changes among bulk Ge–Ga–Se glasses, but among like tellurides it did worse than assuming none. Other temperatures are unchecked, and many such glasses soften or crystallise below 600 K.", "at_300_k_w_per_m_k": 0.272, "along_x_y_and_z_at_300_k_w_per_m_k": [0.27, 0.323, 0.223], "by_temperature_w_per_m_k": {"100 K": 0.218, "150 K": 0.246, "200 K": 0.26, "250 K": 0.268, "300 K": 0.272, "400 K": 0.277, "500 K": 0.28, "600 K": 0.281}}, "dielectric_response": {"method": "Perturbation theory in r²SCAN+rVV10 by our DFT code, on one shifted k-point, with the ions' part from the harmonic modes at Γ. One soft mode can dominate that part in a cell.", "known_error": "These weren't checked against measurements, and defect levels in a quenched cell's gap can inflate them. In 99 chalcogenide cells the electronic constant was a median 6% above that of a method in VASP, and the static one 9%. In this cell, the program warned that the k-points may be too few for this response.", "electronic_dielectric_constant": 8.6, "static_dielectric_constant": 18.1, "mean_born_charges_e": {"Ge": 2.41, "S": -1.97}}, "run_times": ["r²SCAN+rVV10 relaxation, perturbation theory with a field and Allen–Feldman sums in our DFT code (100 atoms): 585 s on 16 vCPUs (AMD EPYC)."]}